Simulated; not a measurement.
{"subject": "Diffusion of one F adatom on bare GaN(10-10)", "series": ["Adatoms on bare GaN(10-10), in which the adatom changes", "F adatoms on bare faces of compounds and semiconductors, in which the substrate changes"], "substrate": "The cell has Ga₄₈N₄₈ and one adatom, in 10.85 × 10.35 Å at 118°, and is 24.6 Å high. The slab was cut from the bulk crystal, with 4 bilayers and a bare, relaxed back. The lowest 2 are held. Its lattice constants are r²SCAN+rVV10's. The clean slab was relaxed in each semilocal method, also from one random shake, which found nothing lower by over 0.02 eV.", "method": {"r²SCAN+rVV10": "Plane-wave PAW in the DFT code, with a cutoff of 570 eV (the middle of a smooth one), 2 × 2 k-points centred on Γ, Gaussian smearing of 0.01 eV extrapolated to zero, and a dipole correction. Spin is collinear, with a free moment. Each site and saddle is converged to 0.03 eV/Å on DFT's own forces, and each saddle's DFT curvature along its path is negative or nearly zero, unless a doubt says otherwise. Forces had an SCF tolerance of 1e-6 eV an atom, which is looser than the default. Each energy had the default, and the program's search for lower electronic states.", "rev-vdW-DF2": "Converged in the same way in the same cell, with a cutoff of 510 eV. r²SCAN+rVV10's points didn't give its barriers, so it had a search of its own, from those paths.", "PBEsol": "Converged in the same way in the same cell, with a cutoff of 510 eV. r²SCAN+rVV10's points didn't give its barriers, so it had a search of its own, from those paths.", "HSE06+D3(BJ)": "Single points on r²SCAN+rVV10's structures, at 510 eV, with the search for lower electronic states. D3 has its published weights, under which its coefficients can jump along a path, so the barriers are HSE06's without it. Only each route's highest saddle was repeated.", "search": "The learned potential PET-MAD-S v1.6.0, corrected to this case's 83 r²SCAN+rVV10 points, proposed the structures. From 18 unlike places it found 2 sites and traced 3 paths between sites. Exchange with the surface's atoms isn't covered. Every energy here is DFT's, but which sites a saddle joins, and the stability of each point in other directions, rest on that corrected potential. Routes that stop at a minimum beneath the surface weren't sought.", "left_out": "The energies have no zero-point or thermal part, and no spin–orbit coupling. The cell is neutral, and the surface has no defects but those named."}, "known_errors": ["Against 87 measured barriers on flat faces, mostly of metals, r²SCAN+rVV10's median error is 26% (0.08 eV), more often too high than too low, which misses our mark of 20%. Between cases that share an adatom or a substrate and differ by over 0.1 eV, it has the right order in 169 of 186 pairs, with a mean error of 47% of the mean difference. The measurements have errors too, and those of different laboratories sometimes differ severalfold. Only 9 of them aren't on metals (Ge(001), Si(001), TiO2(110), graphene), and there the median error is 31% (0.09 eV), or 26% in PBEsol.", "Against 26 measured adsorption energies of metal atoms, nearly all on metals, r²SCAN+rVV10's median error is 26% (0.53 eV; always guessing the measured median gives 15%), and it binds too strongly in 21. That misses our mark of 10%.", "A harder search from other starts, begun on another potential, was made for 19 random cases of this sort (4 slower ones, on the less symmetric faces above all, had not ended, and may do worse). It changed 1 of 18 barriers by over 0.03 eV (+0.12 eV), and 3 more had a value in only one of the searches. Rearranged structures are only met by chance, and it met one over 0.1 eV below the usual search's lowest in 4 of those cases. In one its lowest site was 0.1 eV (3%) lower.", "Thicker or wider slabs of this sort weren't tried with an adatom."], "meanings": "An adsorption energy is from the clean slab and the free atom, and is negative where the atom binds. A barrier for hopping is the highest saddle on the lowest route that was found from the adatom's lowest site to a copy of it, less that site's energy. A structure counts as rearranged, and not as a site, if an atom of the slab has left its place, or if the adatom lies over 2 Å below where it would touch the slab from above (by covalent radii).", "energies_eV": {"barrier for hopping, in the easiest direction": {"rev-vdW-DF2": 0.375, "PBEsol": 0.392}, "barrier for hopping, in any other direction": {"rev-vdW-DF2": 2.134, "PBEsol": 2.175}, "adsorption energy": {"r²SCAN+rVV10": -3.955, "rev-vdW-DF2": -3.879, "PBEsol": -3.943, "HSE06+D3(BJ)": -3.735}}, "not_found": ["r²SCAN+rVV10 has no barrier for hopping in the easiest direction, as it didn't converge on a saddle at the top of the path.", "r²SCAN+rVV10 has no barrier for hopping in any other direction, as it didn't converge on a saddle at the top of the path."], "agreement_between_methods": ["The barrier for hopping spans 0.017 eV among these 2 methods, or 4% of their mean size.", "The adsorption energy spans 0.220 eV among these 4 methods, or 6% of their mean size.", "They agree on the sign of each energy that more than one of them gives."], "rates_per_second": {"about": "At 25, 100, 250 and 400 °C, for crossing one copy of that saddle from the site that its barrier counts from, by transition-state theory with no tunnelling or recrossing. The prefactors haven't been checked against measurements, and an error of 0.1 eV in a barrier changes a rate 49-fold at 25 °C and 5.6-fold at 400 °C.", "hopping, in the easiest direction": {"prefactor": "6.2e12, 7.8e12, 1.1e13, 1.4e13 (assumed to be kT/h, so these rates may be tenfold off or more)", "rev-vdW-DF2": "2.8e6, 6.7e7, 2.7e9, 2.2e10", "PBEsol": "1.5e6, 3.9e7, 1.8e9, 1.6e10", "fastest_over_slowest": "1.9, 1.7, 1.5, 1.3"}, "hopping, in any other direction": {"prefactor": "6.2e12, 7.8e12, 1.1e13, 1.4e13 (assumed to be kT/h, so these rates may be tenfold off or more)", "rev-vdW-DF2": "5.3e-24, 1.2e-16, 3.0e-8, 1.5e-3", "PBEsol": "1.1e-24, 3.3e-17, 1.2e-8, 7.3e-4", "fastest_over_slowest": "4.9, 3.6, 2.5, 2"}}, "sites_and_saddles_in_r²SCAN+rVV10": {"lowest site": {"nearest_neighbours_A": "1 Ga at 1.76", "height_over_the_clean_slab's_outermost_atom_A": 1.77, "most_displaced_atom_of_the_slab": "Ga, by 0.33 Å", "adatom's_Bader_charge_e": -0.75, "adatom's_Hirshfeld_moment_muB": 0.01, "cell's_moment_muB": 1.0, "highest_filled_and_lowest_empty_level_at_the_sampled_k_points_from_the_vacuum_eV": {"r²SCAN+rVV10": [-6.49, -5.52], "HSE06+D3(BJ)": [-6.92, -5.01]}, "atoms_around_the_adatom_A": "F 0.00 0.00 0.00; Ga -0.15 0.28 -1.73; N -1.06 1.96 -2.02; N -1.24 -1.03 -2.65; N 1.54 0.48 -2.65; N 1.38 -2.54 -1.81; Ga -0.33 -2.74 -2.56; Ga 2.48 -1.21 -2.56; Ga -3.01 -1.08 -2.00; Ga 2.55 1.94 -2.00"}, "other site 1": {"energy_over_the_lowest_site_eV": 2.619, "nearest_neighbours_A": "1 N at 1.48", "height_over_the_clean_slab's_outermost_atom_A": 1.21, "most_displaced_atom_of_the_slab": "Ga, by 0.50 Å", "adatom's_Bader_charge_e": -0.41, "adatom's_Hirshfeld_moment_muB": 0.01, "cell's_moment_muB": 1.0, "highest_filled_and_lowest_empty_level_at_the_sampled_k_points_from_the_vacuum_eV": {"r²SCAN+rVV10": [-5.02, -4.18]}, "atoms_around_the_adatom_A": "F 0.00 0.00 0.00; N 0.33 -0.61 -1.31; Ga 1.49 0.74 -2.10; Ga -1.43 -0.85 -2.10; Ga 1.29 -2.37 -1.01; Ga -1.28 2.35 -1.46; N 0.51 2.40 -2.10; N -2.29 0.88 -2.10; N 3.13 0.90 -1.21; N -2.46 -2.13 -1.21; N 2.94 -2.14 -2.09; N 0.19 -3.63 -2.08"}}, "in_the_other_searches": {"rev-vdW-DF2": {"lowest site": {"nearest_neighbours_A": "1 Ga at 1.78", "size_of_the_adatom's_moment_muB": 0.01}, "saddle of the easiest hop": {"nearest_neighbours_A": "2 Ga at 2.06", "size_of_the_adatom's_moment_muB": 0.0}}, "PBEsol": {"lowest site": {"nearest_neighbours_A": "1 Ga at 1.77", "size_of_the_adatom's_moment_muB": 0.01}, "saddle of the easiest hop": {"nearest_neighbours_A": "1 Ga at 2.04, 1 Ga at 2.05", "size_of_the_adatom's_moment_muB": 0.01}}}, "clean_surface": {"band_edges_on_a_Γ_centred_2x2_mesh_from_the_vacuum_eV": {"r²SCAN+rVV10": [-5.87, -3.9], "HSE06+D3(BJ)": [-6.27, -3.46]}, "the_same_at_the_k_points_of_the_adatom's_runs,_which_can_miss_the_edges": {"r²SCAN+rVV10": [-5.87, -3.91], "HSE06+D3(BJ)": [-6.27, -3.46]}}, "free_atom": {"moment_muB": {"r²SCAN+rVV10": 1.0, "rev-vdW-DF2": 1.0, "PBEsol": 1.0, "HSE06+D3(BJ)": 1.0}}, "run_times": ["r²SCAN+rVV10 relaxation of a clean slab (96 atoms): 100 s on 16 vCPUs (AMD EPYC).", "search for sites and paths on the learned potential PET-MAD-S v1.6.0 (97 atoms): 319 s on 8 vCPUs (AMD EPYC).", "r²SCAN+rVV10 single points that steer the search in the DFT code, 7 runs (97 atoms): 83 to 302 s each on 16 vCPUs (Intel Xeon, Intel Xeon 6975P-C, Intel Xeon Platinum 8488C).", "search for sites and paths on the learned potential PET-MAD-S v1.6.0, corrected to the DFT points so far, 14 runs (97 atoms): 147 to 696 s each on 8 vCPUs (AMD EPYC, Intel Xeon).", "r²SCAN+rVV10 points that settle a minimum, and its search for lower states, in the DFT code, 2 runs (97 atoms): 311 to 452 s each on 16 vCPUs (AMD EPYC, Intel Xeon).", "r²SCAN+rVV10 points that settle a saddle, and its search for lower states, in the DFT code, 8 runs (97 atoms): 279 to 2,556 s each on 16 vCPUs (AMD EPYC, Intel Xeon, Intel Xeon 6975P-C).", "r²SCAN+rVV10 single point of a clean slab, with the search for lower states, in the DFT code (96 atoms): 83 s on 16 vCPUs (AMD EPYC).", "r²SCAN+rVV10 states of a free atom in the DFT code (1 atoms): 36 s on 8 vCPUs (AMD EPYC).", "r²SCAN+rVV10 single point of a clean slab, for its band edges, in the DFT code (96 atoms): 11 s on one H200.", "rev-vdW-DF2 relaxation of a clean slab, 2 runs (96 atoms): 28 to 140 s each on 16 vCPUs (AMD EPYC).", "rev-vdW-DF2 single point of a clean slab, with the search for lower states, in the DFT code (96 atoms): 91 s on 16 vCPUs (AMD EPYC).", "rev-vdW-DF2 states of a free atom in the DFT code (1 atoms): 24 s on 8 vCPUs (AMD EPYC).", "rev-vdW-DF2 points that settle a minimum, and its search for lower states, in the DFT code (97 atoms): 311 s on 16 vCPUs (Intel Xeon).", "rev-vdW-DF2 single points that steer the search in the DFT code, 5 runs (97 atoms): 41 to 175 s each on 16 vCPUs (AMD EPYC, AMD EPYC 9755, Intel Xeon).", "rev-vdW-DF2 points that settle a saddle, and its search for lower states, in the DFT code, 2 runs (97 atoms): 541 to 1,337 s each on 16 vCPUs (AMD EPYC, Intel Xeon).", "PBEsol relaxation of a clean slab, 2 runs (96 atoms): 22 to 100 s each on 16 vCPUs (AMD EPYC).", "PBEsol single point of a clean slab, with the search for lower states, in the DFT code (96 atoms): 62 s on 16 vCPUs (AMD EPYC).", "PBEsol states of a free atom in the DFT code (1 atoms): 11 s on 8 vCPUs (AMD EPYC).", "PBEsol points that settle a minimum, and its search for lower states, in the DFT code (97 atoms): 164 s on 16 vCPUs (Intel Xeon 6975P-C).", "PBEsol single points that steer the search in the DFT code, 5 runs (97 atoms): 37 to 262 s each on 16 vCPUs (AMD EPYC, AMD EPYC 9755, Intel Xeon, Intel Xeon 6975P-C).", "PBEsol points that settle a saddle, and its search for lower states, in the DFT code, 2 runs (97 atoms): 421 to 442 s each on 16 vCPUs (AMD EPYC 9755).", "HSE06+D3(BJ) single point of a clean slab, with the search for lower states, in the DFT code (96 atoms): 38 s on one H200.", "HSE06+D3(BJ) states of a free atom in the DFT code (1 atoms): 23 s on 8 vCPUs (AMD EPYC).", "HSE06+D3(BJ) single point of a clean slab, for its band edges, in the DFT code (96 atoms): 11 s on one H200.", "HSE06+D3(BJ) single points, with the search for lower states, in the DFT code (97 atoms): 663 s on 32 vCPUs (AMD EPYC)."]}